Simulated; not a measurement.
{"formula": "TlNbOCl4", "space_group": "C2", "property": "orbital make-up of the electronic states", "method": {"name": "r²SCAN+rVV10, with Löwdin's projections of the states", "program": "our DFT code", "known_error": "In our tests on 61 crystals, our DFT code and VASP agreed within 0.05 eV on a centre and 1 point on a share nine times in ten, but another choice of orbitals often changes a share by 10 to 60% of itself, and typically moves a centre by 0.1 eV, or by 0.3 for an early metal's d and 0.7 for a metal's p."}, "notes": ["Our DFT code projects the states on free atoms' orbitals, made orthogonal by Löwdin's method, and our own script averages over energy, so counts and shares are approximate.", "A shell's centre is the mean energy of the middle 80% of its filled states, over all its element's atoms, and its marks are the means around their 10% and 90% points. Its count includes its share of the bonds, so a formally empty shell has one too.", "What a shell has below the lowest energy that is counted, as in the 2s bands of N, O and F, is left out, so its count can be short.", "Energies are from the valence-band top, and states are counted down to −12 eV, or −17 for Tl 6s. A shell may have gaps between its marks, so its centre is a mean and needn't be a level. Weight in a distant band can pull a mark far out, and the centre too.", "The shares of the highest filled and the lowest empty state are means over any states that are degenerate with them. Those within 0.3 eV can differ, since a flatter band nearby can outweigh that state.", "The rest of the states lies in shells that aren't named, such as most elements' outer s, or in no orbital, as between the atoms. Most metals' empty p shells aren't projected on, so their neighbours' counts and shares take in part of that weight.", "These states are calculated without spin–orbit coupling, which would split Tl 6p.", "The remaining notes are on the crystal's structure and ground state.", "The gap of a halide in r²SCAN+rVV10 is typically 25 to 35% too narrow, by our tests."], "structure": {"cell": {"a": 12.038, "b": 3.981, "c": 7.342, "beta": 108.69}, "sites": [["Tl", "2a", 0, 0, 0], ["Nb", "2b", 0, 0.4477, 0.5], ["O", "2b", 0, 0.0052, 0.5], ["Cl", "4c", 0.1428, 0.5146, 0.3397], ["Cl", "4c", 0.1498, 0.5144, 0.8059]], "relaxed_in": "r²SCAN+rVV10", "starting_structure": "a calculated one from the Open Quantum Materials Database"}, "values": {"filled_shells": {"Tl 6s": {"electrons_per_atom": 1.9, "centre_eV": -2.85, "lower_mark_eV": -4.7, "upper_mark_eV": -0.4}, "Tl 6p": {"electrons_per_atom": 0.5, "centre_eV": -2.54, "lower_mark_eV": -4.2, "upper_mark_eV": -1.2}, "Nb 4d": {"electrons_per_atom": 2.8, "centre_eV": -3.63, "lower_mark_eV": -5.0, "upper_mark_eV": -2.0}, "O 2p": {"electrons_per_atom": 4.7, "centre_eV": -3.29, "lower_mark_eV": -5.1, "upper_mark_eV": -1.3}, "Cl 3p": {"electrons_per_atom": 5.3, "centre_eV": -2.02, "lower_mark_eV": -3.8, "upper_mark_eV": -0.8}}, "shares_within_0.3_eV_of_the_valence_band_top_percent": {"Cl 3p": 65, "Tl 6s": 31, "O 2p": 2, "Nb 4d": 1, "the rest": 1}, "shares_within_0.3_eV_of_the_conduction_band_bottom_percent": {"Nb 4d": 70, "Cl 3p": 17, "Tl 6p": 9, "Tl 6s": 1, "the rest": 3}, "shares_of_the_highest_filled_state_percent": {"Cl 3p": 69, "Tl 6s": 30, "the rest": 1}, "shares_of_the_lowest_empty_state_percent": {"Nb 4d": 71, "Tl 6p": 16, "Cl 3p": 10, "the rest": 3}}, "ground_state": {"method": "r²SCAN+rVV10", "program": "our DFT code", "energy_above_hull_meV_per_atom": 0, "magnetic_order": "none"}, "run_times": {"this_property": ["Our DFT code, r²SCAN+rVV10 single point with density of states (7 atoms, 196 k-points, 1,800-point k-mesh for the density of states): 48 s on 16 vCPUs (Intel Xeon)."]}}